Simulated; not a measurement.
{"series": "Monolayers with PH on the site of an anion", "what_changes": "the host", "about": "These values are gathered from the members' own records, and the series may have further members that aren't given here. A pair of members is compared in the methods that have both. The methods disagree on it if two put it in opposite orders, each by more than any stated margin, and it's otherwise too close to tell if one is within that margin. Signs are counted likewise. A percentage is null where the mean size is within the margin. Agreement between methods doesn't show that they're right.", "quantities": [{"quantity": "the neutral defect's formation energy, with every element from its own phase, in eV", "methods_and_checks": ["Plane-wave DFT, of single defects or pairs in free-standing monolayers, in cells of 72 to 252 sites at Γ, with no spin–orbit coupling. Each charge's lowest shape and spin was searched for, and charged cells are corrected to a lone defect. HSE06, r²SCAN+rVV10 and rev-vdW-DF2 are relaxed on their own lattices. The screened hybrid, whose exact exchange follows the sheet's screening, is a single point on HSE06's structure. X_Y is X on a site of Y, v a vacancy, ad an adatom and i an interstitial. The levels missed their lab check, by about 15% of the gap against 12 that were measured on substrates, and ordered those no better than chance. HSE06's type of doping was right in 24 of 26 cases. No formation energy was checked against a measurement."], "members": [{"member": "PH_S in MoS₂", "HSE06": 0.74, "r²SCAN+rVV10": 0.84, "rev-vdW-DF2": 0.89}, {"member": "PH_S in WS₂", "HSE06": 0.89, "r²SCAN+rVV10": 0.96, "rev-vdW-DF2": 1.0}, {"member": "PH_Se in WSe₂", "HSE06": 0.34, "r²SCAN+rVV10": 0.35, "rev-vdW-DF2": 0.35}, {"member": "PH_Se in MoSe₂", "HSE06": 0.32, "r²SCAN+rVV10": 0.36, "rev-vdW-DF2": 0.36}, {"member": "PH_Te in MoTe₂", "HSE06": -0.4, "r²SCAN+rVV10": -0.4, "rev-vdW-DF2": -0.37}, {"member": "PH_N in h-BN", "note": "At the charge 0, r²SCAN+rVV10 has another shape or spin than HSE06, and rev-vdW-DF2 starts from that. In that shape the group has parted. The defect bends or strains the whole cell, so its energies depend on the cell's size, and a substrate would change them.", "HSE06": 5.63, "r²SCAN+rVV10": 5.67, "rev-vdW-DF2": 5.52}], "agreement": {"margin": 0.1, "all methods": {"on_each_member's_sign": {"agree": 6, "disagree": 0}, "on_each_pair's_order": {"agree": 14, "disagree": 0, "too_close_to_tell": 1}}, "r²SCAN+rVV10 against HSE06": {"on_each_member's_sign": {"agree": 6, "disagree": 0}, "on_each_pair's_order": {"agree": 14, "disagree": 0, "too_close_to_tell": 1}, "mean_difference": 0.0433, "mean_absolute_difference_as_percent_of_the_mean_size": 3.1, "mean_absolute_difference_in_changes_between_members_as_percent_of_their_mean_size": 2.1}, "rev-vdW-DF2 against HSE06": {"on_each_member's_sign": {"agree": 6, "disagree": 0}, "on_each_pair's_order": {"agree": 14, "disagree": 0, "too_close_to_tell": 1}, "mean_difference": 0.0383, "mean_absolute_difference_as_percent_of_the_mean_size": 5.4, "mean_absolute_difference_in_changes_between_members_as_percent_of_their_mean_size": 5.0}}}]}